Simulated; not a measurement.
{"formula": "Sc4ON3", "space_group": "Pm-3m", "property": "plasma frequency and Fermi velocity", "method": {"name": "r²SCAN", "program": "The DFT code and BoltzTraP2 26.3.1", "known_error": "In our tests on 28 metals, its plasma frequencies missed the measured ones by 13% in the median and were mostly too high, most of all in the magnets Fe and FeSn, at 1.7 and 2.6 times the measured."}, "notes": ["BoltzTraP2 interpolated the bands from 110 irreducible k-points. The sums over the Fermi surface are at 300 K, without spin–orbit coupling. The plasma frequency is Drude's, unscreened. All electrons are taken to have one mean free path λ, which isn't calculated. Correlations that make electrons heavier are left out."], "structure": {"cell": {"a": 4.478}, "sites": [["Sc", "1a", 0, 0, 0], ["Sc", "3c", 0, 0.5, 0.5], ["O", "1b", 0.5, 0.5, 0.5], ["N", "3d", 0.5, 0, 0]], "relaxed_in": "r²SCAN", "starting_structure": "a calculated one from the Open Quantum Materials Database"}, "values": {"plasma_frequency_eV": 4.53, "rms_fermi_velocity_1e5_m_per_s": 7.28, "resistivity_times_mean_free_path_1e-16_ohm_m2": 17.6}, "ground_state": {"method": "r²SCAN", "program": "dft", "energy_above_hull_meV_per_atom": 12, "magnetic_order": "none"}, "notes_on_the_results": {"notes": ["On their own k-mesh, these sums have 0.17 states per eV and atom at the Fermi level."]}, "run_times": {"this_property": ["r²SCAN single point with band energies, 2 runs (8 atoms, 500 k-points): 6 s (bands at 44 k-points) and 11 s (bands at 110 k-points) on 4 vCPUs (AMD EPYC).", "r²SCAN single point with band energies (8 atoms, 500 k-points, bands at 320 k-points): 7 s on 16 vCPUs (AMD EPYC).", "BoltzTraP2, band interpolation and Boltzmann transport, 2 runs (8 atoms, 3 bands): 6 s (110 irreducible k-points) and 7 s (44 irreducible k-points) on 4 vCPUs (AMD EPYC).", "Together these used 3.9 vCPU-minutes."]}}